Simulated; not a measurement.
{"fragment": "CH2", "formula": "CH2", "face": "HfN(100)", "about": "Part of a network of reactions for the thermal atomic layer deposition of HfN on itself. The slab was cut from the crystal at rev-vdW-DF2's lattice (a = 4.529 Å), and is 6.9 Å thick, with its lowest 50% of atoms held and Hf and N outermost. In rev-vdW-DF2 it had the lowest surface energy of 6 endings with the film's own formula, of 6 low-index faces that aren't polar, each in its smallest cell. In rev-vdW-DF2's tests of this slab with Cl, CO and an adatom, a finer k-mesh than the energies' moved an energy of adsorption by up to 0.02 eV (1.1%), a wider cell (where the site was the same) by 0.01 eV (0.6%), and more held layers by 0.07 eV (3.0%), where the percentages are of those energies' mean size. Its low work function can bring the program's warning of density in the vacuum, but 7.5 Å more vacuum moved the energies of NH₃, NH₂ and Br by at most 0.001 eV (0.1% of their binding). Vibrations are taken on a rigid slab, so by the reduced mass the stretch of a bond to one of its N, other than H's, can be a quarter or more too low.", "method": "Plane-wave PAW DFT. rev-vdW-DF2 made the structures and vibrations, from starts that learned potentials proposed, and r²SCAN+rVV10, optB88-vdW and RPBE are single points on those structures. optB88-vdW is close kin to rev-vdW-DF2, so their agreement shows little, and RPBE has no dispersion, so it binds large fragments too weakly. A star marks what is adsorbed. Each fragment is alone in its cell on a clean face, where a film that grows is crowded and rough. Energies are electronic, with no zero-point energy unless they say so. The slab is Hf40N40, with its lowest 40 atoms held, in a cell of 1.03 nm² by 22.5 Å, with a dipole correction. Its k-mesh is 2×2 shifted for structures and 3×3 for energies, which are extrapolated from a Gaussian smearing of 0.2 eV. Each energy had a search for lower electronic states. rev-vdW-DF2's also tested for a magnet, and the other methods have spin only where it found one. Free molecules and solids were relaxed in rev-vdW-DF2 too, in cells and meshes of their own, and each method has one cutoff for them and the slab. Atoms count as bonded within 1.22 times the sum of their covalent radii plus 0.1 Å, and hollows of different stacking aren't told apart. Wavenumbers are with the slab held still, so by the reduced mass the stretch of a bond to one of its atoms is too low, by up to about half where that atom is much the lighter.", "search": "The learned potential PET-MAD relaxed 32 starts, which were made by docking it at random sites. It then tried 16 changes to the lowest. Another learned potential relaxed 96 more starts. DFT relaxed 2 of the proposed structures.", "known_errors": ["Against 9 binding energies of H, O and small molecules on Ru, Rh and Ir, derived from measurements, the mean absolute error was 0.33 eV (29% of the mean size) in rev-vdW-DF2, 0.49 (43%) in r²SCAN+rVV10, 0.33 (29%) in optB88-vdW and 0.29 (25%) in RPBE. In rev-vdW-DF2, all of them were too strong. RPBE's error is mostly that of NH₃ and two alkanes, which it binds too weakly or not at all. In rev-vdW-DF2, 7 differences between them of over 0.2 eV (0.61 on average) were 25% off, and 100% had the right sign. So rev-vdW-DF2 missed our pass mark (0.2 eV and 25%, with differences under 50% off and 85% right in sign). Trends between faces are barely tested. No measured case had a halogen, a precursor or a large ligand, or was on Mo or a compound.", "A random 75 early fragments were searched again, about three times as hard and from another seed. In rev-vdW-DF2 that found a state over 0.1 eV lower (3% of a mean formation energy) in 6 of them, by at most 0.8 eV. The larger ones among them had had about 50 to 65 starts on PET-MAD, where later ones have 112."], "formation_energy_eV": {"reaction": "CH4(g) → CH2* + H2(g)", "rev-vdW-DF2": 1.08, "r²SCAN+rVV10": 0.86, "optB88-vdW": 0.94, "RPBE": 1.37, "range": "0.51 eV, 48% of their mean size (0.22 eV without RPBE)", "signs": "agree"}, "in_rev-vdW-DF2": {"bonded": "C to 2 Hf", "bonds_to_the_slab_Å": {"C1–Hf(s)": [2.3, 2.3]}, "own_bonds_Å": {"C1–H2": 1.11, "C1–H3": 1.11}, "bader_charge_e": -1.01, "bader_charges_e": {"C1": -0.9, "H2": -0.06, "H3": -0.06}, "work_function_eV": {"clean": 2.87, "with_it": 3.31}, "d_band_centre_of_the_bonded_atoms_when_clean_eV": 1.44, "largest_move_of_a_slab_atom_Å": 0.26, "wavenumbers_cm-1": "234 283 456 571 589 658 1270 2863 2940", "poses_and_their_eV_above_it_on_the_structures_mesh": [["C to 2 Hf", 0.0], ["C to 2 Hf and 1 N; H to 1 Hf", 0.98]], "structure_Å": "C1 0.00 0.00 1.83; H2 -0.29 0.87 2.46; H3 0.29 -0.87 2.46; Hf(s) 1.45 0.48 0.10; Hf(s) -1.45 -0.48 0.10"}, "run_times": ["a search for a fragment's poses with the learned potential PET-MAD (83 atoms): 66 s on 16 vCPUs (AMD EPYC).", "relaxations with a learned potential, and not DFT (83 atoms): 12 s on one shared H100.", "rev-vdW-DF2 relaxation of a slab, 3 runs (80 to 83 atoms): 41 to 131 s each on 16 vCPUs (AMD EPYC).", "rev-vdW-DF2 single point on a slab, with a search for lower electronic states, 3 runs (80 to 83 atoms): 29 to 1,130 s each on 16 vCPUs (AMD EPYC, Intel Xeon).", "r²SCAN+rVV10 single point on a slab, with a search for lower electronic states, 2 runs (80 to 83 atoms): 236 to 399 s each on 16 vCPUs (Intel Xeon).", "optB88-vdW single point on a slab, with a search for lower electronic states, 2 runs (80 to 83 atoms): 58 to 164 s each on 16 vCPUs (AMD EPYC, Intel Xeon).", "RPBE single point on a slab, with a search for lower electronic states, 2 runs (80 to 83 atoms): 49 to 51 s each on 16 vCPUs (AMD EPYC).", "rev-vdW-DF2 force constants of an adsorbate by finite differences in the DFT code (83 atoms): 334 s on 16 vCPUs (AMD EPYC)."]}